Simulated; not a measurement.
{"formula": "Zr2TiSe4", "space_group": "C2/m", "property": "altermagnetism and spin splitting", "method": {"name": "r²SCAN", "program": "dft", "known_error": "Its classing of a given order agreed with a second analysis for all 137 antiferromagnets in our tests, so it is as sure as the calculated order and structure."}, "notes": ["The remaining notes are on the crystal's structure and ground state.", "Without a U, r²SCAN can turn an insulating sulfide or selenide with moments into a metal, as r²SCAN did GaV₄S₈ in our tests, though most such metals had no gap in HSE06 either.", "r²SCAN can give a metal moments that are too large, or that the real one lacks, and can choose the wrong order."], "caution": "The crystal's structure or ground state is in some doubt; see the notes after the results.", "structure": {"cell": {"a": 14.251, "b": 3.711, "c": 6.543, "beta": 116.89}, "sites": [["Zr", "4i", 0.2537, 0, 0.2749], ["Ti", "2a", 0, 0, 0], ["Se", "4i", 0.1141, 0, 0.4454], ["Se", "4i", 0.3762, 0, 0.0401]], "relaxed_in": "r²SCAN", "starting_structure": "a calculated one from the Alexandria database"}, "values": {"is_altermagnet": false, "largest_spin_moment_within_a_sphere_μB": 0.97}, "ground_state": {"method": "r²SCAN", "program": "dft", "energy_above_hull_meV_per_atom": 21, "magnetic_order": "antiferromagnetic", "kind_of_order_is_decided_in_this_method": false}, "notes_on_the_results": {"notes": ["In the calculated order, spins are opposed in all of the Ti–Ti pairs at 3.71 Å. The real crystal's pattern can be another.", "It isn't an altermagnet, since a translation takes one spin's atoms to the other's, which makes the two spins' bands the same at every k-point. None of the orders that were searched is one.", "The remaining notes are on the crystal's structure and ground state.", "The magnetic order is undecided, since the lowest states are too close to rank with confidence."]}}